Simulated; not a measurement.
{"title": "The residual resistivity of Al3Sc (L12) with Ru on sites of Al, 2.9 for each 100 of all its sites, which is 4% of its Al sites", "composition, at.%": {"Sc": 25.0, "Al": 72.1, "Ru": 2.9}, "the perfect crystal": "Al3Sc (L12), Pm-3m (221)", "series": ["The residual resistivity of Al3Sc (L12) with Ru on sites of Al", "The residual resistivity of Al3Sc (L12) with defects, about 3 for each 100 of all the crystal's sites", "The residual resistivity of aluminides with Ru on sites of Al, about 3 for each 100 of all the crystal's sites"], "method": "The Kubo–Greenwood formula, summed by our own script on the levels and velocities of plane-wave PAW DFT in VASP 6.6.1, in r²SCAN, PBEsol and LDA, all on structures that PBEsol relaxed at 400 eV on 2×2×2 k-points. Each method has one self-consistent run on each cell, on 8 other inequivalent k-points, at 400 eV, with a Gaussian smearing of 0.1 eV and the PBE PAW datasets Al, Sc_sv and Ru. The runs have no spin, and no moments were tried. A periodic cell conducts perfectly by itself, so each one's conductivity, as a mean over directions, was summed with an added scattering rate η of 0.1 to 0.5 eV (a Lorentzian's half width), and fitted to 1/(ρ + aη) + cη. The result is the cells' mean ρ, and the extrapolation is our own. The atoms are at rest, so it leaves out phonons, as well as grain boundaries, surfaces, spin–orbit coupling and localisation beyond the cell.", "structures found by": "Three supercells of different shapes each had 52 Sc and 156 Al sites. In each, 6 random Al atoms were replaced by Ru. Each cell was shaken and relaxed on the learned potential PET-MAD, and PBEsol then relaxed its atoms and its cell. The disorder is frozen in, and wasn't annealed. We didn't calculate whether the crystal would hold so much, or would hold it in this form, so a real film may instead have other defects, clusters or a second phase.", "our tests": "We compared about 680 of our results with about 3 defects for each 100 sites, in PBEsol, with the dilute limit by another method and program, which they needn't match exactly. In hosts with ample carriers, about 530 defects with no spin gave a median of 0.99 times that limit, with four fifths between 0.78 and 1.22 times, and all between 0.3 and 2.5. Another 70 weak scatterers, whose limit is under 5 µΩ·cm, gave 0.8 to 2.3 times, and 34 that were run with spin 0.2 to 1.9. In semimetals and other hosts with few carriers, 46 gave 0.1 to 3.3 times. That leaves out the cases that we call unresolved and ten whose guests lay in another place, and no larger amount was compared. The functionals share these errors, so their spread is no bound on them.", "lab check": "This method narrowly passed its lab check on crystals. r²SCAN (or PBEsol, for three with moments) was off by a factor of 1.32 on average, where our limit for passing is 1.35, against the measured residual resistivities of 21 crystals with 2 to 26% of vacancies or solutes. It gave 0.6 to 1.3 times the measured value, but 3.5 times for one nitride whose perfect crystal is unstable. It put in the right order all ten pairs that differ only in amount, and whose measured values differ by over 20%. None had interstitials or exchanged atoms, and none was of NiAl, TiN, Ru, Mo, Rh or Ir.", "results": {"r²SCAN": {"the residual resistivity, in µΩ·cm": 65.1, "the same from each cell alone, µΩ·cm": [52.9, 66.3, 76.2], "the same from η of 0.2 to 0.6 eV, µΩ·cm": 69.0, "the same for the perfect crystal, which should give zero, µΩ·cm": 0.2, "states at the Fermi level, per eV and atom": 0.35, "the perfect crystal's states there": 0.29}, "PBEsol": {"the residual resistivity, in µΩ·cm": 65.1, "the same from each cell alone, µΩ·cm": [53.3, 66.1, 75.9], "the same from η of 0.2 to 0.6 eV, µΩ·cm": 69.1, "the same for the perfect crystal, which should give zero, µΩ·cm": 0.3, "states at the Fermi level, per eV and atom": 0.38, "the perfect crystal's states there": 0.31}, "LDA": {"the residual resistivity, in µΩ·cm": 65.6, "the same from each cell alone, µΩ·cm": [53.9, 66.3, 76.7], "the same from η of 0.2 to 0.6 eV, µΩ·cm": 69.6, "the same for the perfect crystal, which should give zero, µΩ·cm": 0.3, "states at the Fermi level, per eV and atom": 0.38, "the perfect crystal's states there": 0.31}}, "the methods' range, as % of their mean": 1, "the resistivity over the number of defects for each 100 of all the sites, µΩ·cm": {"r²SCAN": 23, "PBEsol": 23, "LDA": 23}, "each element's rough share of the states at the Fermi level within the atoms' spheres, in r²SCAN, %": {"Sc": 58, "Al": 24, "Ru": 18}, "the relaxed cells, in PBEsol": {"density, g/cm³": 3.32, "the perfect crystal's density, g/cm³": 3.09, "swelling over the perfect crystal with as many sites, % by volume (unsure by 0.5 points or more)": -0.8, "the largest principal strain of any cell against the perfect crystal, at equal volumes, % (unsure by up to 2 points)": 0.2, "rms move of the atoms from their sites, Å": 0.06, "shortest and typical distance from an atom of the first element to the nearest of the second, Å": {"Ru–Ru": [3.0, 5.16], "Ru–Sc": [2.82, 2.87], "Ru–Al": [2.68, 2.73], "Sc–Sc": [4.0, 4.04], "Sc–Al": [2.77, 2.86], "Al–Al": [2.68, 2.85]}}, "the first cell": {"vectors, Å": [[0.002, 8.12, -12.211], [-0.003, 12.186, 8.145], [16.263, -0.002, -0.003]], "atoms, Å": [["Al", 16.26, 10.15, -10.18], ["Al", 2.03, 8.13, -10.18], ["Al", 2.03, 2.03, 0.0], ["Al", 16.26, 6.12, -2.04], ["Al", 2.02, 4.05, -2.04], ["Al", 2.03, 6.11, -4.06], ["Al", 16.25, 6.13, 2.02], ["Al", 2.03, 4.07, 2.02], ["Al", 2.02, 6.1, 0.0], ["Al", 0.02, 10.19, -6.1], ["Al", 2.03, 8.12, -6.1], ["Al", 2.03, 10.17, -8.14], ["Al", 0.03, 10.17, -1.93], ["Al", 2.01, 8.23, -1.96], ["Al", 2.01, 10.16, -4.06], ["Al", 16.23, 10.15, 2.0], ["Al", 2.01, 8.26, 1.96], ["Al", 16.18, 10.12, 6.05], ["Al", 2.02, 16.15, -6.04], ["Al", 2.03, 10.14, 4.1], ["Al", 0.08, 14.22, -6.06], ["Al", 2.04, 12.28, -6.05], ["Al", 2.03, 6.11, 4.04], ["Al", 1.94, 12.32, -2.05], ["Al", 16.24, 14.18, 2.05], ["Al", 2.01, 12.07, 1.98], ["Al", 1.95, 14.21, -0.03], ["Al", 16.24, 2.01, -2.04], ["Al", 2.02, 12.16, 6.11], ["Al", 2.02, 14.2, 4.08], ["Al", 0.02, 18.26, -2.03], ["Al", 1.93, 15.97, -2.11], ["Al", 2.01, 18.25, -4.06], ["Al", 16.26, 6.09, -6.11], ["Al", 2.02, 16.24, 2.04], ["Al", 2.03, 6.07, -8.15], ["Al", 4.06, 10.15, -10.18], ["Al", 6.09, 8.11, -10.18], ["Al", 6.1, 2.02, 0.0], ["Al", 4.04, 6.11, -2.04], ["Al", 6.1, 4.06, -2.04], ["Al", 6.1, 6.1, -4.08], ["Al", 4.05, 6.11, 2.02], ["Al", 6.1, 4.07, 2.02], ["Al", 6.1, 6.1, -0.01], ["Al", 4.04, 10.17, -6.1], ["Al", 6.09, 8.13, -6.11], ["Al", 6.09, 10.16, -8.14], ["Al", 3.9, 10.19, -1.95], ["Al", 6.09, 8.17, -2.04], ["Al", 6.1, 10.16, -4.06], ["Al", 3.98, 10.16, 1.95], ["Al", 6.1, 8.16, 2.02], ["Al", 6.09, 10.16, -0.01], ["Al", 4.06, 10.13, 6.11], ["Al", 6.08, 16.22, -6.1], ["Al", 6.09, 10.15, 4.05], ["Al", 3.98, 14.21, -6.04], ["Al", 6.08, 12.21, -6.1], ["Al", 6.09, 6.1, 4.07], ["Al", 3.99, 14.19, -2.11], ["Al", 6.08, 12.16, -2.03], ["Al", 6.1, 14.21, -4.06], ["Al", 4.03, 14.2, 2.03], ["Al", 6.09, 12.15, 2.03], ["Al", 6.08, 14.21, 0.0], ["Al", 4.06, 2.02, -2.04], ["Al", 6.09, 12.18, 6.11], ["Al", 6.09, 14.21, 4.07], ["Al", 4.03, 18.25, -2.03], ["Al", 6.08, 16.22, -2.03], ["Al", 6.1, 18.26, -4.07], ["Al", 4.06, 6.09, -6.11], ["Al", 6.09, 16.24, 2.04], ["Al", 6.09, 6.08, -8.14], ["Al", 8.13, 10.15, -10.18], ["Al", 10.17, 8.11, -10.18], ["Al", 10.17, 2.02, 0.0], ["Al", 8.16, 6.11, -2.04], ["Al", 10.18, 4.05, -2.04], ["Al", 10.17, 6.11, -4.06], ["Al", 8.15, 6.11, 2.03], ["Al", 10.17, 4.07, 2.03], ["Al", 10.18, 6.1, 0.0], ["Al", 8.13, 10.16, -6.1], ["Al", 10.17, 8.13, -6.1], ["Al", 10.17, 10.16, -8.14], ["Al", 8.23, 10.16, -1.95], ["Al", 10.19, 8.25, -1.96], ["Al", 10.18, 10.16, -4.07], ["Al", 8.21, 10.15, 1.95], ["Al", 10.19, 8.25, 1.96], ["Al", 8.12, 10.14, 6.1], ["Al", 10.18, 16.25, -6.11], ["Al", 10.16, 10.15, 4.08], ["Al", 8.14, 14.22, -6.1], ["Al", 10.17, 12.19, -6.11], ["Al", 10.17, 6.11, 4.07], ["Al", 8.16, 14.2, -2.03], ["Al", 10.19, 12.07, -1.95], ["Al", 10.17, 14.2, -4.06], ["Al", 8.14, 14.2, 2.04], ["Al", 10.18, 12.05, 1.96], ["Al", 10.17, 14.21, 0.01], ["Al", 8.14, 2.02, -2.04], ["Al", 10.18, 12.16, 6.1], ["Al", 10.17, 14.2, 4.06], ["Al", 8.13, 18.27, -2.03], ["Al", 10.17, 16.24, -2.02], ["Al", 10.18, 18.26, -4.07], ["Al", 8.13, 6.09, -6.11], ["Al", 10.17, 4.06, -6.1], ["Al", 10.17, 6.09, -8.14], ["Al", 12.21, 10.15, -10.18], ["Al", 14.24, 8.12, -10.18], ["Al", 14.23, 2.01, -0.01], ["Al", 12.2, 6.12, -2.04], ["Al", 14.23, 4.06, -2.04], ["Al", 14.23, 6.11, -4.07], ["Al", 12.22, 6.13, 2.03], ["Al", 14.23, 4.06, 2.03], ["Al", 14.23, 6.09, -0.01], ["Al", 12.21, 10.17, -6.11], ["Al", 14.24, 8.13, -6.11], ["Al", 14.24, 10.16, -8.14], ["Al", 12.22, 10.17, -1.92], ["Al", 14.24, 8.28, -1.99], ["Al", 14.24, 10.19, -4.06], ["Al", 12.24, 10.15, 1.99], ["Al", 14.23, 8.36, 2.06], ["Al", 12.3, 10.14, 6.04], ["Al", 14.25, 16.29, -6.17], ["Al", 12.23, 14.23, -6.1], ["Al", 14.25, 12.23, -6.1], ["Al", 14.24, 6.1, 4.07], ["Al", 12.18, 14.18, -2.02], ["Al", 14.29, 12.15, -1.99], ["Al", 14.28, 14.19, -3.94], ["Al", 12.22, 14.18, 2.04], ["Al", 14.23, 11.96, 2.06], ["Al", 14.29, 14.21, -0.09], ["Al", 12.22, 2.01, -2.04], ["Al", 14.23, 12.08, 6.03], ["Al", 14.23, 14.2, 4.08], ["Al", 12.21, 18.25, -2.03], ["Al", 14.3, 16.14, -2.02], ["Al", 14.24, 18.24, -4.04], ["Al", 12.21, 6.09, -6.11], ["Al", 14.23, 16.24, 2.03], ["Al", 14.24, 6.08, -8.15], ["Sc", 16.26, 20.3, -4.07], ["Sc", 16.26, 4.06, -4.07], ["Sc", 16.25, 4.06, -0.01], ["Sc", 0.01, 8.13, -8.14], ["Sc", 16.26, 8.14, -4.07], ["Sc", 16.24, 8.14, 0.0], ["Sc", 0.02, 8.12, 4.06], ["Sc", 0.0, 12.2, -8.16], ["Sc", 0.01, 12.21, -4.06], ["Sc", 16.25, 12.16, 0.0], ["Sc", 0.01, 12.17, 4.08], ["Sc", 16.25, 16.22, -4.07], ["Sc", 0.0, 16.24, 0.02], ["Sc", 4.06, 20.29, -4.07], ["Sc", 4.06, 4.06, -4.07], ["Sc", 4.06, 4.06, -0.01], ["Sc", 4.06, 8.12, -8.14], ["Sc", 4.05, 8.14, -4.06], ["Sc", 4.08, 8.11, -0.01], ["Sc", 4.06, 8.13, 4.05], ["Sc", 4.06, 12.2, -8.16], ["Sc", 4.06, 12.16, -4.06], ["Sc", 4.04, 12.21, -0.01], ["Sc", 4.06, 12.17, 4.07], ["Sc", 4.06, 16.24, -4.05], ["Sc", 4.05, 16.23, 0.0], ["Sc", 8.14, 20.3, -4.07], ["Sc", 8.14, 4.06, -4.07], ["Sc", 8.14, 4.06, 0.0], ["Sc", 8.13, 8.12, -8.14], ["Sc", 8.14, 8.13, -4.06], ["Sc", 8.12, 8.1, -0.01], ["Sc", 8.12, 8.13, 4.06], ["Sc", 8.13, 12.2, -8.15], ["Sc", 8.14, 12.17, -4.06], ["Sc", 8.11, 12.21, 0.0], ["Sc", 8.13, 12.17, 4.07], ["Sc", 8.14, 16.23, -4.06], ["Sc", 8.12, 16.24, 0.01], ["Sc", 12.21, 20.28, -4.07], ["Sc", 12.2, 4.06, -4.08], ["Sc", 12.2, 4.06, -0.01], ["Sc", 12.2, 8.12, -8.14], ["Sc", 12.21, 8.15, -4.07], ["Sc", 12.23, 8.13, 0.0], ["Sc", 12.19, 8.12, 4.06], ["Sc", 12.21, 12.2, -8.15], ["Sc", 12.2, 12.18, -4.07], ["Sc", 12.23, 12.18, 0.01], ["Sc", 12.18, 12.18, 4.06], ["Sc", 12.21, 16.22, -4.05], ["Sc", 12.2, 16.23, 0.01], ["Ru", 2.0, 10.17, 0.01], ["Ru", 16.21, 14.17, -1.98], ["Ru", 2.05, 14.2, -4.12], ["Ru", 10.19, 10.15, 0.01], ["Ru", 14.25, 10.18, -0.02], ["Ru", 14.23, 10.16, 4.09]]}, "run_times": ["relaxations with the learned potential PET-MAD, and not DFT, 4 runs (208 atoms): 32 to 47 s each on 4 vCPUs (AMD EPYC).", "PBEsol relaxation, in VASP, 4 runs (208 atoms): 578 to 1,698 s each on 32 vCPUs (AMD EPYC, Intel Xeon).", "r²SCAN single point with optical matrix elements, in VASP, 6 runs (208 atoms): 1,644 to 4,392 s each on 32 vCPUs (AMD EPYC, Intel Xeon).", "PBEsol single point with optical matrix elements, in VASP, 6 runs (208 atoms): 1,026 to 2,081 s each on 32 vCPUs (AMD EPYC, Intel Xeon).", "LDA single point with optical matrix elements, in VASP, 6 runs (208 atoms): 1,323 to 1,806 s each on 32 vCPUs (AMD EPYC, Intel Xeon)."]}